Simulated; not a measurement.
{"formula": "NiGe2P3", "space_group": "Imm2", "property": "Bader charges", "method": {"name": "r²SCAN, with Bader's analysis of the density", "program": "our DFT code", "known_error": "In our tests on over 100 crystals, our DFT code's and VASP's mean charges of an element differed by 0.01 e in the median, and by about 0.3 e at most, in perchlorates, where our DFT code's match a calculation with all the electrons."}, "notes": ["Sites are numbered by element in the order of the structure's list, and are given only where an element's atoms differ by 0.05 e or more.", "A Bader charge is not an oxidation state: in a salt it's usually smaller, and in an alloy it also counts how the atoms share the space.", "Our own script averages the atoms' charges, and gives any maximum of the density on a bond between two like atoms of a non-metal or metalloid to those atoms.", "Electrons between the atoms, as in an electride, count as an atom's unless the density has a maximum there."], "values": {"mean_charges_e": {"Ni": 0.12, "Ge": 0.68, "P": -0.49}, "charges_of_unlike_sites_e": {"P1": -0.39, "P2": -0.54}, "mean_basin_volumes_Å3": {"Ni": 13.8, "Ge": 16.6, "P": 21.1}}, "structure": {"cell": {"a": 3.621, "b": 11.362, "c": 5.366}, "sites": [["Ni", "2a", 0, 0, 0], ["Ge", "4d", 0, 0.3363, 0.0108], ["P", "2b", 0, 0.5, 0.2765], ["P", "4d", 0, 0.1565, 0.233]], "relaxed_in": "r²SCAN", "starting_structure": "a calculated one from the Alexandria database"}, "ground_state": {"method": "r²SCAN", "program": "our DFT code", "energy_above_hull_meV_per_atom": 31, "magnetic_order": "none"}, "run_times": {"this_property": ["Our DFT code, r²SCAN single point with Bader charges (6 atoms, 960 k-points): 34 s on 4 vCPUs (AMD EPYC)."]}}